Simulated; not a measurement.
{"formula": "Ta2WRu5B2", "space_group": "P4/mbm", "property": "Mössbauer parameters", "of": {"nucleus": "99Ru"}, "method": {"name": "r²SCAN", "program": "dft", "known_error": "In our tests its isomer shifts missed 11 measured ones by 0.06 mm/s on average, of a range of 1.9."}, "notes": ["The parameters are for atoms at rest. Velocities are for the γ ray of 89.4 keV. The coupling is eQVzz, for the excited level's tabulated quadrupole moment Q of +231 mb (Stone, IAEA, INDC(NDS)-0833, 2021). A site's number counts its element's sites in the structure's order.", "The isomer shift is against Ru metal, from the density at the nucleus by a straight line that is fitted to the measured shifts of 11 sites. Four of those are complex ions, which we calculated in salts of our own choice. We haven't compared this nucleus's calculated couplings with measured ones.", "Spin–orbit coupling is left out, which can move the gradients at and beside Ta and W. In our tests it moved some heavy elements' by next to nothing, and Bi's in Bi₂Se₃ by over half.", "Where the asymmetry is near 1, the signs and Vzz's axis say little."], "values": {"sites": {"Ru1": {"isomer_shift_mm_per_s": -0.09, "quadrupole_coupling_mm_per_s": 0.31, "Vzz_1e21_V_per_m2": 4.01, "asymmetry": 0.86, "Vzz_axis": "along c"}, "Ru2": {"isomer_shift_mm_per_s": -0.1, "quadrupole_coupling_mm_per_s": 0.14, "Vzz_1e21_V_per_m2": 1.82, "asymmetry": 0.83, "Vzz_axis": "at right angles to c"}}, "mean_isomer_shift_mm_per_s": -0.1}, "structure": {"cell": {"a": 9.438, "c": 2.933}, "sites": [["Ta", "4g", 0.1772, 0.6772, 0], ["W", "2a", 0, 0, 0], ["Ru", "2c", 0, 0.5, 0.5], ["Ru", "8j", 0.071, 0.2193, 0.5], ["B", "4g", 0.3793, 0.8793, 0]], "relaxed_in": "r²SCAN", "starting_structure": "a calculated one from the Alexandria database"}, "ground_state": {"method": "r²SCAN", "program": "dft", "energy_above_hull_meV_per_atom": 0, "magnetic_order": "none"}, "notes_on_the_results": {"notes": ["By Löwdin's projections, Ru1's d orbitals hold 7.23 electrons, and dxy + dx²−y² − (dxz + dyz)/2 − dz² is +0.04, with z along the axis of Vzz; Ru2's d orbitals hold 7.26 electrons, and dxy + dx²−y² − (dxz + dyz)/2 − dz² is −0.02, with z along the axis of Vzz. These counts move charge from anions to cations, so they compare only between sites with like neighbours, and to about 0.03 electron. A positive imbalance makes Vzz more positive, but uneven p orbitals, which aren't counted, often outweigh it."]}, "run_times": {"this_property": ["r²SCAN single point with electric field gradients, 2 runs (20 atoms): 18 s (700 k-points) and 18 s (352 k-points) on 16 vCPUs.", "r²SCAN single point (20 atoms, 352 k-points): 25 s on 16 vCPUs (AMD EPYC).", "Together these used 16 vCPU-minutes."]}}